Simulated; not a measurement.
{"formula": "C14H10F4I2N6", "space_group": "P2_1/c", "property": "orbital make-up of the electronic states", "method": {"name": "r²SCAN+rVV10, with Löwdin's projections of the states", "program": "our DFT code", "known_error": "In our tests on 61 crystals, our DFT code and VASP agreed within 0.05 eV on a centre and 1 point on a share nine times in ten, but another choice of orbitals often changes a share by 10 to 60% of itself, and typically moves a centre by 0.1 eV, or by 0.3 for an early metal's d and 0.7 for a metal's p."}, "notes": ["Our DFT code projects the states on free atoms' orbitals, made orthogonal by Löwdin's method, and our own script averages over energy, so counts and shares are approximate.", "A shell's centre is the mean energy of the middle 80% of its filled states, over all its element's atoms, and its marks are the means around their 10% and 90% points. Its count includes its share of the bonds, so a formally empty shell has one too.", "Energies are from the valence-band top, and states are counted down to −12 eV. A shell may have gaps between its marks, so its centre is a mean and needn't be a level. Weight in a distant band can pull a mark far out, and the centre too.", "The shares of the highest filled and the lowest empty state are means over any states that are degenerate with them. Those within 0.3 eV can differ, since a flatter band nearby can outweigh that state.", "The rest of the states lies in shells that aren't named, such as most elements' outer s, or in no orbital, as between the atoms.", "These states are calculated without spin–orbit coupling, which would split I 5p.", "The remaining notes are on the crystal's structure and ground state.", "In a crystal of molecules, the gap in r²SCAN+rVV10 was typically 35 to 45% narrower than by G₀W₀ in our tests."], "caution": "Some of these results are doubtful; see the notes after them.", "values": {"filled_shells": {"C 2p": {"electrons_per_atom": 2.5, "centre_eV": -5.74, "lower_mark_eV": -10.4, "upper_mark_eV": -1.0}, "H 1s": {"electrons_per_atom": 0.6, "centre_eV": -6.78, "lower_mark_eV": -10.4, "upper_mark_eV": -3.8}, "N 2p": {"electrons_per_atom": 3.8, "centre_eV": -4.71, "lower_mark_eV": -9.9, "upper_mark_eV": -0.6}, "I 5p": {"electrons_per_atom": 4.8, "centre_eV": -1.98, "lower_mark_eV": -5.0, "upper_mark_eV": -0.8}, "F 2p": {"electrons_per_atom": 5.2, "centre_eV": -6.63, "lower_mark_eV": -9.8, "upper_mark_eV": -3.8}}, "shares_within_0.3_eV_of_the_valence_band_top_percent": {"C 2p": 48, "N 2p": 45, "I 5p": 6, "the rest": 1}, "shares_within_0.3_eV_of_the_conduction_band_bottom_percent": {"N 2p": 46, "C 2p": 45, "I 5p": 2, "the rest": 6}, "shares_of_the_highest_filled_state_percent": {"C 2p": 46, "N 2p": 45, "I 5p": 8, "the rest": 1}, "shares_of_the_lowest_empty_state_percent": {"N 2p": 48, "C 2p": 43, "I 5p": 2, "the rest": 7}}, "structure": {"cell": {"a": 7.709, "b": 5.561, "c": 19.995, "beta": 101.88}, "sites": [["C", "4e", 0.0254, 0.0824, 0.438], ["C", "4e", 0.0756, 0.1232, 0.5609], ["C", "4e", 0.0991, 0.203, 0.4977], ["C", "4e", 0.2755, 0.7119, 0.7976], ["C", "4e", 0.3095, 0.7338, 0.3666], ["C", "4e", 0.4248, 0.1434, 0.322], ["C", "4e", 0.4599, 0.0876, 0.3927], ["H", "4e", 0.1999, 0.6696, 0.2594], ["H", "4e", 0.2612, 0.5675, 0.3846], ["H", "4e", 0.3984, 0.6088, 0.576], ["H", "4e", 0.4286, 0.6993, 0.0096], ["H", "4e", 0.4721, 0.1894, 0.8039], ["N", "4e", 0.3342, -0.004, 0.2763], ["N", "4e", 0.3999, 0.6199, 0.9142], ["N", "4e", 0.4488, 0.7385, 0.0607], ["I", "4e", 0.1912, 0.1992, 0.1523], ["F", "4e", 0.0542, 0.1687, 0.3787], ["F", "4e", 0.1945, 0.098, 0.9929]], "relaxed_in": "r²SCAN+rVV10", "starting_structure": "a measured one from the Crystallography Open Database"}, "ground_state": {"method": "r²SCAN+rVV10", "program": "our DFT code", "energy_above_hull_meV_per_atom": 331, "magnetic_order": "none"}, "notes_on_the_results": {"notes": ["What a shell has below the lowest energy that is counted, as in the 2s bands of N, O and F, is left out, so its count can be short. That limit may run through a band here, so the marks and centres of C 2p and H 1s may depend on it."]}, "run_times": {"this_property": ["Our DFT code, r²SCAN+rVV10 single point with density of states (72 atoms, 60 k-points, 240-point k-mesh for the density of states): 3.9 min on 16 vCPUs (Intel Xeon)."]}}